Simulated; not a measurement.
{"formula": "CsRbS2", "space_group": "Pnma", "property": "relaxed structure and formation energy", "method": {"name": "r²SCAN+rVV10", "program": "our DFT code"}, "notes": ["A learned potential took the relaxation's first steps, and DFT finished it. No distortion of lower symmetry was looked for, except any that an order of spins or orbitals brings, so the crystal may be unstable against one.", "The hull is built from a list of measured and predicted phases of these elements, in the same method. Most of those were relaxed by a learned potential and then loosely by DFT, which in a few left the potential's cell as it was.", "The formation energy is relative to bcc Cs, bcc Rb and orthorhombic S₈.", "The gap in r²SCAN+rVV10 is typically 20 to 30% too narrow, by our tests."], "structure": {"cell": {"a": 9.062, "b": 6.254, "c": 10.283}, "sites": [["Cs", "4c", 0.0588, 0.25, 0.1452], ["Rb", "4c", 0.1058, 0.25, 0.6095], ["S", "8d", 0.2384, 0.5802, 0.3802]], "relaxed_in": "r²SCAN+rVV10", "before_relaxation": {"source": "a guess, made by putting other elements into another crystal's structure, and relaxing or resizing it with learned potentials", "space_group": "Pnma", "cell": {"a": 9.145, "b": 6.268, "c": 10.443}, "sites": [["Cs", "4c", 0.0642, 0.25, 0.1401], ["Rb", "4c", 0.1023, 0.25, 0.6084], ["S", "8d", 0.2407, 0.5804, 0.3764]]}}, "values": {"formation_energy_eV_per_atom": -1.129, "energy_above_hull_meV_per_atom": 3, "cohesive_energy_eV_per_atom": 3.07, "band_gap_eV": 1.92, "gap_is_direct": false, "least_direct_gap_eV": 2.03, "density_g_per_cm3": 3.22, "volume_Å3_per_atom": 36.43, "magnetic_order": "none", "dimensions_of_bonding": 3, "is_polar": false, "nearest_neighbours_Å": {"S–S": 2.12, "Rb–S": 3.3, "Cs–S": 3.45}, "neighbours": {"Cs": "6 S (2 at 3.45 and 4 at 3.57 Å)", "Rb": "6 S (4 at 3.30 and 2 at 3.36 Å)", "S": "1 S at 2.12 Å, 3 Rb (2 at 3.30 and 1 at 3.36 Å) and 3 Cs (1 at 3.45 and 2 at 3.57 Å)"}, "lowest_mixture_of_other_formulas": [{"formula": "Cs2S2", "space_group": "Pbam", "share_of_atoms": 0.5, "formation_energy_eV_per_atom": -1.16, "structure_is_by_analogy": true}, {"formula": "Rb2S2", "space_group": "P-62m", "share_of_atoms": 0.5, "formation_energy_eV_per_atom": -1.103, "structure_is_from": "the Materials Project"}], "energy_above_that_mixture_meV_per_atom": 3}, "notes_on_the_results": {"notes": ["The Cs₂S₂ in the mixture lies 13 meV per atom below a measured form, which is in space group Immm (COD 1529661).", "An estimate puts this formula's other structure higher. It rests on a stored DFT result in VASP's r²SCAN+rVV10, shifted by a fit to the scale of our DFT code's r²SCAN+rVV10. Only the shift depends on a structure that a learned potential relaxed. The nearest is in space group Imm2, and is estimated to lie about 25 meV per atom higher.", "The relaxed crystal is itself among the listed phases, one built by analogy with a form of CsRbTe₂.", "No moments survive from a start with parallel spins.", "The band gap is indirect, from Γ to the zone-boundary point k = (0, 0.5, 0). The least direct gap lies at the zone-boundary point k = (0, 0.5, 0). Here k is in the reciprocal axes of the conventional cell."], "on_the_method": {"known_error": "On compounds with a large volume per atom in our tests, it missed measured formation enthalpies by 0.06 eV per atom and volumes by 1.7% on average. Its competing phases and elements may have used any of our builds. Put on one zero, their energies agreed within 0.13 meV per atom in nine of ten, but about one magnetic run in fifty ended in another state."}}, "run_times": {"relaxation_and_ground_state": ["The learned potential PET-MAD, first guess at the structure, which DFT may not use (16 atoms): 11 s on 4 vCPUs (Intel Xeon).", "Our DFT code, r²SCAN+rVV10 single point (16 atoms, 16 k-points, spin-polarised): 23 s on 4 vCPUs (AMD EPYC).", "Our DFT code, r²SCAN+rVV10 relaxation, 2 runs (16 atoms): 10 s (72 k-points, 2 steps) and 14 s (16 k-points, 6 steps) on 16 vCPUs (AMD EPYC).", "Our DFT code, r²SCAN+rVV10 single point with band energies, 2 runs (16 atoms, 16 k-points): 9 s (bands at 19 k-points) and 13 s (bands at 54 k-points) on 16 vCPUs (AMD EPYC).", "Our DFT code, r²SCAN+rVV10 single point with band energies (16 atoms, 16 k-points, bands at 10 k-points): 17 s on 4 vCPUs (AMD EPYC).", "Together these used 16 vCPU-minutes."]}}